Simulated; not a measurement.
{"formula": "Hf", "space_group": "P6_3/mmc", "property": "phonon-limited electrical resistivity", "method": {"name": "Harmonic phonons and their coupling to the electrons by linear response in PBEsol, with spin–orbit coupling, and then the Boltzmann equation, whose result our own script scales to the converged plasma energy", "program": "dft", "known_error": "In our tests on 16 heavy metals it gave 0.6 to 1.3 times the measured resistivities, and typically 0.85 times."}, "notes": ["The mesh of phonons stands for a supercell 13 Å wide. The electrons' smearing of 0.4 eV, with which the phonons were calculated, can hide a weak charge-density wave. For the sums over the Fermi surface, the phonons and their coupling were interpolated onto a much denser mesh.", "The resistivity that is given without an axis is the inverse of the conductivity's mean over directions, the mean free path is a mean too, and the plasma energy a root mean square.", "The mean free path isn't scaled to the converged plasma energy, and its convergence with the mesh for the Fermi surface wasn't checked. With an eighth of the points on the mesh for the Fermi surface, the resistivity comes out within 1%, and the wire's differs by under 1%. The full mesh's density of states is within 3% of the converged one. The phonons' own mesh wasn't refined.", "In our tests on 19 superconductors, which were without spin–orbit coupling, λ in PBEsol missed the value inferred from experiment by a factor of 1.4 on average.", "It's in PBEsol since we don't run r²SCAN's linear response with spin–orbit coupling.", "The remaining notes are on the crystal's structure and ground state.", "A crystal with this formula and space group has been made, but this one began from another, predicted structure, and needn't have the same arrangement of atoms."], "caution": "Some of these results are doubtful; see the notes after them.", "structure": {"cell": {"a": 3.193, "c": 10.196}, "sites": [["Hf", "2a", 0, 0, 0], ["Hf", "2c", "1/3", "2/3", 0.25]], "relaxed_in": "r²SCAN", "starting_structure": "a calculated one from the Alexandria database"}, "values": {"resistivity_300K_microohm_cm": 58, "resistivity_by_axis_300K_microohm_cm": {"a": 56, "c": 62}, "resistivity_rise_300K_percent_per_K": 0.34, "resistivity_77K_microohm_cm": 12, "resistivity_of_8nm_wire_along_best_of_three_axes_300K_microohm_cm": 67, "current_weighted_mean_free_path_300K_nm": 1.8, "drude_lifetime_300K_fs": 4.3, "electronic_thermal_conductivity_by_wiedemann_franz_300K_W_per_m_K": 13, "plasma_energy_eV": 4.4, "plasma_energy_by_axis_eV": {"a": 4.5, "c": 4.3}, "root_mean_square_fermi_speed_1e6_m_per_s": 0.37, "states_of_both_spins_at_fermi_level_per_eV_per_atom": 1.19, "electron_phonon_coupling_lambda": 0.89, "transport_electron_phonon_coupling": 0.94, "phonon_energy_below_which_half_of_the_transport_coupling_lies_meV": 11, "phonon_energy_below_which_half_of_the_resistivity_at_77K_lies_meV": 10}, "measured": ["Measured on Hf (hcp, P63/mmc): electron–phonon coupling constant 0.41 (by McMillan's formula, from Tc and Debye temperature with mu* = 0.17).", "Measured on Hf (hcp, P63/mmc): resistivity 35.1 μΩ cm (293 K).", "Measured on Hf (hexagonal, P63/mmc): resistivity 32 μΩ cm (single crystal, in the basal plane, 273 K).", "Measured on Hf (hexagonal, P63/mmc): resistivity 32.7 μΩ cm (single crystal, along c, 273 K).", "Measured on Hf (hcp, P63/mmc): resistivity 33.7 μΩ cm (298 K, commercially pure, 0.2-3% Zr).", "Measured on Hf (hcp, P63/mmc): resistivity 35.1 μΩ cm (298 K)."], "ground_state": {"method": "r²SCAN", "program": "dft", "energy_above_hull_meV_per_atom": 55, "magnetic_order": "none"}, "notes_on_the_results": {"notes": ["The values aren't for the structure given, but for the one to which it relaxes again in PBEsol without spin–orbit coupling, where its volume is 3.4% smaller.", "In μΩ cm, the resistivity is 1207 times the transport coupling, λ_tr, over the square of the plasma energy in eV, times 0.98 for how fully 300 K excites the phonons, and times 1.02 for the rest: the current favours the states that scatter least, and the bands change within kT of the Fermi level. The rise with temperature and the value at 77 K are by Ziman's formula, which at 77 K lay 10 to 80% above the full Boltzmann equation in our tests.", "The mean free path is so short that a real crystal's resistivity would begin to saturate, below the value given. The wire is a square one along a, the best of three directions at right angles, whose walls scatter every electron diffusely. Wires in other directions may differ: in our two tests on cubic metals, they gave up to 7% more in NiAl, and about twice as much in ReO₃.", "The remaining notes are on the crystal's structure and ground state.", "Another structure of this formula, a measured one (COD 1539076) in space group P6_3/mmc too but with its atoms arranged differently, lies 55 meV per atom below the crystal."]}, "run_times": {"this_property": ["PBEsol single point (4 atoms, 147 k-points): 4 s on 4 vCPUs (AMD EPYC).", "PBEsol relaxation, 2 runs (4 atoms): 10 s (576 k-points, 5 steps) and 26 s (3,087 k-points, 4 steps) on 4 vCPUs (AMD EPYC).", "PBEsol+SOC DFPT electron–phonon coupling with its ground state, Boltzmann resistivity and Eliashberg equations (4 atoms, 864 k-points, 32-point q-mesh, 10,976-point fine k- and q-mesh): 27 min on 60 vCPUs (Intel Xeon).", "Together these used 27 vCPU-hours."]}}